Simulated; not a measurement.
{"film": "amorphous In–Ga–Zn oxide (In:Ga:Zn = 4:2:3)", "defect": "one added H", "method": "Plane-wave PAW DFT in VASP 6.6.1, with the potentials In_d, Ga_d_GW, Zn, O and H, at 450 eV, in a periodic amorphous cell of about 72 metal atoms, made self-consistent at the one k-point (¼, ¼, ¼). Each run begins with a rough one in PBEsol, which in a charged cell gives a BRMIX warning, as it starts from neutral atoms. Every run is a single point at a structure that r²SCAN relaxed in our DFT code, in a cell that a learned potential had quenched. A defect's structure is a minimum from a search about one site. It needn't be the lowest there, nor its charge the stable one. The cell has one defect for about 100 O, and a uniform background cancels any charge. Its O are matched to the perfect film's by the least movement, which also names any vacant site, and a distance from the defect is from the nearest of that site and its H. r²SCAN and LAK are meta-GGAs, and HSE06 is a screened hybrid. A quadrupole coupling, as NMR sees it, is C_Q = eQV_zz/h, where V_zz is the largest principal value in size of the electric field gradient at the nucleus, with the atoms at rest and no spin. η is that tensor's asymmetry, from 0 to 1, and near 1 the sign of C_Q means little. Q is 2.85783 for ²H, −25.58 for ¹⁷O, 772 for ¹¹⁵In, 107 for ⁷¹Ga and 122 for ⁶⁷Zn, in mb (Pyykkö, Mol. Phys. 116, 1328, 2018), the last good to 8%. The cores are frozen, so their polarisation is left out. The atoms described are any H, any hydroxyl's O, the nearest metal to any H on metal and, where electrons are trapped, the nearby metal or pair of metals whose spheres gain most s electrons in r²SCAN. Beside an H, those must also match the metals that hold the electrons in our DFT code. If that leaves no O or no metal, the most changed one is added, which is that within 4 Å whose 1s level the defect moves most, up or down. In, Ga and Zn count as bonded to O within 2.65, 2.35 and 2.5 Å, and to H within 2.45, 2.2 and 2.25, and H to O within 1.3.", "film's_making": "The film is modelled by 6 cubic, periodic and stoichiometric cells of 168 atoms, with no surface and no hydrogen of their own. A learned potential cooled each from a melt, at 10 K/ps from 1,900 to 700 K, at no pressure. 2 more of this film's cells were dropped for beginning to crystallise. r²SCAN relaxed the cells to zero pressure, though a cube keeps a shear stress of about 1 GPa, and aged them: it put a vacancy (neutral, and +2) or a proton at each O, or a hydride beside each metal atom, relaxed, undid that and relaxed again, and kept any form that was over 0.04 eV lower with no O–O or metal–metal bond. A wider search can still find lower ones. A sputtered or ALD film isn't made so, and its structure may differ.", "known_errors": "Against PySCF's r²SCAN with all electrons in 11 small molecules, the gradients at In, Ga and Zn were on average 10 to 12% too small with the usual potentials, and 2 to 4% with semicore ones, which free the next s and p shells. With either they were about 4% too small at O, and 3% too large at H. In four cells of amorphous InGaZnO₄, semicore potentials raised In's by 10%, Ga's by 9% and Zn's by 4%. No value here is corrected for that. In five defects' cells with the usual potentials, a cutoff of 600 eV or four k-points moved an element's in r²SCAN by under 1% on average. No larger cell was tried, and no second code has repeated a film.", "lab_check": "Against seven measured couplings of Zn, Ga and O in crystalline oxides and hydroxides, r²SCAN's median miss was 20%, which misses our bar of 15%, LAK's 20% and HSE06's 18%. r²SCAN's were 20 to 26% too small at three Ga, 43% at the one Zn, and up to 17% too large at three O. With semicore potentials, which we tried afterwards, its median miss was 18%. We found none at In or H, or in a film.", "series": "Quadrupole couplings: added H atoms in amorphous In–Ga–Zn oxide (In:Ga:Zn = 4:2:3)", "cell": {"name": "cell 1, site 167", "atoms_with_no_defect": "In32 Ga16 Zn24 O96", "side_Å": 12.83, "film's_density_g/cm³": 6.04}, "charge": "+1", "hydrogen_is": "a hydroxyl", "atoms_within_4_Å_of_the_defect_or_described_below,_by_their_numbers_in_this_cell,_xyz_in_Å": "H 168: 0.00 0.00 0.00; O 111: -0.94 0.25 -0.01; O 105: 2.04 0.04 1.54; O 128: 1.03 2.43 0.18; In 30: -1.02 2.40 -0.56; Ga 38: 1.17 1.62 1.81; In 8: -2.10 -1.22 -1.33; O 125: -0.12 -1.61 2.25; In 27: -1.89 -0.11 2.12; O 96: 2.40 -0.45 -1.68; O 140: -0.01 1.76 -2.44; O 167: -0.40 1.24 2.71; Ga 41: -0.10 -2.99 1.03; O 107: -1.15 -2.93 -0.43; O 75: -0.76 -1.16 -2.90; Zn 55: 1.14 -1.27 -2.73; In 6: 2.20 1.62 -1.73; O 99: -3.25 -1.00 0.48; Ga 33: 1.61 -1.17 2.86; O 108: -3.18 2.25 -0.63", "nuclei": [{"nucleus": "²H of atom 168", "is": "a hydroxyl's H", "neighbours_(and_how_many_O_each_metal_has)": "nearest O at 0.971 and 2.55 Å; its O has In at 2.22 Å (6 O), In at 2.29 Å (6 O), In at 2.36 Å (7 O)", "C_Q_MHz": {"r²SCAN": 0.287, "LAK": 0.287, "HSE06": 0.288}, "η": {"r²SCAN": 0.03, "LAK": 0.03, "HSE06": 0.03}}, {"nucleus": "¹⁷O of atom 111", "is": "a hydroxyl's O", "neighbours_(and_how_many_O_each_metal_has)": "In at 2.22 Å (6 O), In at 2.29 Å (6 O), In at 2.36 Å (7 O); H at 0.971 Å", "from_the_defect_Å": 0.97, "in_the_perfect_film": "In at 2.10 Å (6 O), In at 2.12 Å (6 O), In at 2.13 Å (6 O)", "moved_from_there_Å": 0.32, "in_the_perfect_film_in_r²SCAN": {"C_Q_MHz": 4.34, "η": 0.11}, "C_Q_MHz": {"r²SCAN": -6.7, "LAK": -7.01, "HSE06": -6.63}, "η": {"r²SCAN": 0.18, "LAK": 0.16, "HSE06": 0.19}}, {"nucleus": "⁶⁷Zn of atom 55", "is": "the most changed metal within 4 Å", "neighbours": "O at 1.84, 1.91, 2.02 and 2.18 Å; nearest metal In at 2.98 Å", "from_the_defect_Å": 3.22, "in_the_perfect_film": "O at 1.80, 1.87 and 1.97 Å; nearest metal In at 2.99 Å", "moved_from_there_Å": 0.52, "in_the_perfect_film_in_r²SCAN": {"C_Q_MHz": 51.3, "η": 0.76}, "C_Q_MHz": {"r²SCAN": -33.3, "LAK": -33.6, "HSE06": -34.8}, "η": {"r²SCAN": 0.58, "LAK": 0.6, "HSE06": 0.56}}], "other_atoms_within_4_Å": {"columns": "the atom (and its neighbours), its distance from the defect in Å, C_Q in MHz in the perfect film in r²SCAN, the same here in r²SCAN, LAK and HSE06, and η here in r²SCAN", "rows": ["O 105 (Ga2Zn) 2.55 4.27 3.61 3.33 3.78 0.87", "O 128 (In3Ga) 2.65 -2.70 -2.80 -2.67 -2.86 0.31", "In 30 (6 O) 2.67 139 114 114 121 0.86", "Ga 38 (4 O) 2.70 12.9 9.7 9.7 10.2 0.70", "In 8 (6 O) 2.77 -106 -204 -204 -217 0.81", "O 125 (InGa2Zn) 2.77 3.47 3.57 3.40 3.67 0.71", "In 27 (7 O, was 6 O) 2.84 -237 -203 -202 -212 0.66", "O 96 (In2Zn) 2.96 5.70 5.33 4.89 5.59 0.69", "O 140 (In4) 3.00 1.87 1.90 1.78 2.01 0.65", "O 167 (In2Ga) 3.00 4.21 4.62 4.34 4.82 0.37", "Ga 41 (4 O) 3.16 15.7 15.5 15.5 16.1 0.67", "O 107 (In2Ga) 3.18 -3.25 3.18 2.93 3.35 0.94", "O 75 (In3Zn) 3.21 1.33 2.48 2.23 2.68 0.41", "In 6 (6 O) 3.24 -289 -308 -306 -328 0.13", "O 99 (In2Ga, was InGa2) 3.43 3.41 -2.35 -2.24 -2.45 0.91", "Ga 33 (4 O) 3.48 12.7 14.7 14.6 15.1 0.85", "O 108 (InGa2Zn) 3.94 -2.29 3.28 3.16 3.35 0.74"]}, "run_times": ["r²SCAN ground state, with core levels and field gradients, in VASP, 2 runs (168 to 169 atoms): 425 to 525 s each on 16 vCPUs (Intel Xeon).", "LAK ground state, with core levels and field gradients, in VASP (169 atoms): 503 s on 16 vCPUs (Intel Xeon).", "HSE06 ground state, with core levels and field gradients, in VASP (169 atoms): 3,495 s on 16 vCPUs (AMD EPYC)."]}